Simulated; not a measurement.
{"series": "exchange with a surface group, as the crystal changes (reaction: H₂(g) + CH₃* → H* + CH₄(g); face: (10-10); cover of the other sites: none; other atom's group: H)", "what_changes": "the crystal", "about": "These values are gathered from the members' own records, and the series may have further members that aren't given here. A pair of members is compared in the methods that have both. The methods disagree on it if two put it in opposite orders, each by more than any stated margin, and it's otherwise too close to tell if one is within that margin. Signs are counted likewise. A percentage is null where the mean size is within the margin. Agreement between methods doesn't show that they're right.", "quantities": [{"quantity": "the barrier from the lowest earlier minimum on the surface to the saddle, in eV", "methods_and_checks": ["Plane-wave PAW DFT on slabs in the DFT code, with no zero-point terms. A learned potential proposed the structures, r²SCAN+rVV10 converged them, and any other method is a single point on those. This sort of step hasn't been checked against measurements. Where 17 of our saddles' energies from the gas were set against experiments, mostly for small molecules on silicon and metals, r²SCAN+rVV10 was off by 0.38 eV on average (70% of their mean size), and too low in 16. On the same structures the error was 0.30 eV (55%) in rev-vdW-DF2, 0.28 eV (51%) in RPBE. RPBE has no dispersion term, so can put a state that dispersion binds, as it does a large adsorbed molecule, far too high. The methods' agreement is therefore also counted without it."], "members": [{"member": "GaN, at a surface Ga atom", "r²SCAN+rVV10": 1.09, "HSE06-D3(BJ)": 1.16, "rev-vdW-DF2": 1.13, "RPBE": 1.21, "ωB97M-V": 1.38}, {"member": "InN, at a surface In atom", "r²SCAN+rVV10": 1.05, "HSE06-D3(BJ)": 1.14, "rev-vdW-DF2": 1.1, "RPBE": 1.18}], "agreement": {"margin": 0.03, "all methods but RPBE": {"on_each_member's_sign": {"agree": 2, "disagree": 0}, "on_each_pair's_order": {"agree": 0, "disagree": 0, "too_close_to_tell": 1}}, "all methods": {"on_each_member's_sign": {"agree": 2, "disagree": 0}, "on_each_pair's_order": {"agree": 0, "disagree": 0, "too_close_to_tell": 1}}, "HSE06-D3(BJ) against r²SCAN+rVV10": {"on_each_member's_sign": {"agree": 2, "disagree": 0}, "on_each_pair's_order": {"agree": 0, "disagree": 0, "too_close_to_tell": 1}, "mean_difference": 0.08, "mean_absolute_difference_as_percent_of_the_mean_size": 7.5, "mean_absolute_difference_in_changes_between_members_as_percent_of_their_mean_size": 50.0}, "rev-vdW-DF2 against r²SCAN+rVV10": {"on_each_member's_sign": {"agree": 2, "disagree": 0}, "on_each_pair's_order": {"agree": 0, "disagree": 0, "too_close_to_tell": 1}, "mean_difference": 0.045, "mean_absolute_difference_as_percent_of_the_mean_size": 4.2, "mean_absolute_difference_in_changes_between_members_as_percent_of_their_mean_size": 25.0}, "RPBE against r²SCAN+rVV10": {"on_each_member's_sign": {"agree": 2, "disagree": 0}, "on_each_pair's_order": {"agree": 0, "disagree": 0, "too_close_to_tell": 1}, "mean_difference": 0.125, "mean_absolute_difference_as_percent_of_the_mean_size": 11.7, "mean_absolute_difference_in_changes_between_members_as_percent_of_their_mean_size": 25.0}}}, {"quantity": "the largest rise on the whole way from the reactants to the products, any desorption included, in eV", "methods_and_checks": ["Plane-wave PAW DFT on slabs in the DFT code, with no zero-point terms. A learned potential proposed the structures, r²SCAN+rVV10 converged them, and any other method is a single point on those. This sort of step hasn't been checked against measurements. Where 17 of our saddles' energies from the gas were set against experiments, mostly for small molecules on silicon and metals, r²SCAN+rVV10 was off by 0.38 eV on average (70% of their mean size), and too low in 16. On the same structures the error was 0.30 eV (55%) in rev-vdW-DF2, 0.28 eV (51%) in RPBE. RPBE has no dispersion term, so can put a state that dispersion binds, as it does a large adsorbed molecule, far too high. The methods' agreement is therefore also counted without it."], "members": [{"member": "GaN, at a surface Ga atom", "r²SCAN+rVV10": 1.09, "HSE06-D3(BJ)": 1.16, "rev-vdW-DF2": 1.13, "RPBE": 1.27, "ωB97M-V": 1.38}, {"member": "InN, at a surface In atom", "r²SCAN+rVV10": 1.05, "HSE06-D3(BJ)": 1.14, "rev-vdW-DF2": 1.1, "RPBE": 1.24}], "agreement": {"margin": 0.03, "all methods but RPBE": {"on_each_member's_sign": {"agree": 2, "disagree": 0}, "on_each_pair's_order": {"agree": 0, "disagree": 0, "too_close_to_tell": 1}}, "all methods": {"on_each_member's_sign": {"agree": 2, "disagree": 0}, "on_each_pair's_order": {"agree": 0, "disagree": 0, "too_close_to_tell": 1}}, "HSE06-D3(BJ) against r²SCAN+rVV10": {"on_each_member's_sign": {"agree": 2, "disagree": 0}, "on_each_pair's_order": {"agree": 0, "disagree": 0, "too_close_to_tell": 1}, "mean_difference": 0.08, "mean_absolute_difference_as_percent_of_the_mean_size": 7.5, "mean_absolute_difference_in_changes_between_members_as_percent_of_their_mean_size": 50.0}, "rev-vdW-DF2 against r²SCAN+rVV10": {"on_each_member's_sign": {"agree": 2, "disagree": 0}, "on_each_pair's_order": {"agree": 0, "disagree": 0, "too_close_to_tell": 1}, "mean_difference": 0.045, "mean_absolute_difference_as_percent_of_the_mean_size": 4.2, "mean_absolute_difference_in_changes_between_members_as_percent_of_their_mean_size": 25.0}, "RPBE against r²SCAN+rVV10": {"on_each_member's_sign": {"agree": 2, "disagree": 0}, "on_each_pair's_order": {"agree": 0, "disagree": 0, "too_close_to_tell": 1}, "mean_difference": 0.185, "mean_absolute_difference_as_percent_of_the_mean_size": 17.3, "mean_absolute_difference_in_changes_between_members_as_percent_of_their_mean_size": 25.0}}}, {"quantity": "the saddle's energy from the gas, in eV", "methods_and_checks": ["Plane-wave PAW DFT on slabs in the DFT code, with no zero-point terms. A learned potential proposed the structures, r²SCAN+rVV10 converged them, and any other method is a single point on those. This sort of step hasn't been checked against measurements. Where 17 of our saddles' energies from the gas were set against experiments, mostly for small molecules on silicon and metals, r²SCAN+rVV10 was off by 0.38 eV on average (70% of their mean size), and too low in 16. On the same structures the error was 0.30 eV (55%) in rev-vdW-DF2, 0.28 eV (51%) in RPBE. RPBE has no dispersion term, so can put a state that dispersion binds, as it does a large adsorbed molecule, far too high. The methods' agreement is therefore also counted without it."], "members": [{"member": "GaN, at a surface Ga atom", "r²SCAN+rVV10": 0.93, "HSE06-D3(BJ)": 0.98, "rev-vdW-DF2": 1.02, "RPBE": 1.27, "ωB97M-V": 1.19}, {"member": "InN, at a surface In atom", "r²SCAN+rVV10": 0.9, "HSE06-D3(BJ)": 0.96, "rev-vdW-DF2": 1.0, "RPBE": 1.24}], "agreement": {"margin": 0.03, "all methods but RPBE": {"on_each_member's_sign": {"agree": 2, "disagree": 0}, "on_each_pair's_order": {"agree": 0, "disagree": 0, "too_close_to_tell": 1}}, "all methods": {"on_each_member's_sign": {"agree": 2, "disagree": 0}, "on_each_pair's_order": {"agree": 0, "disagree": 0, "too_close_to_tell": 1}}, "HSE06-D3(BJ) against r²SCAN+rVV10": {"on_each_member's_sign": {"agree": 2, "disagree": 0}, "on_each_pair's_order": {"agree": 0, "disagree": 0, "too_close_to_tell": 1}, "mean_difference": 0.055, "mean_absolute_difference_as_percent_of_the_mean_size": 6.0, "mean_absolute_difference_in_changes_between_members_as_percent_of_their_mean_size": 33.3}, "rev-vdW-DF2 against r²SCAN+rVV10": {"on_each_member's_sign": {"agree": 2, "disagree": 0}, "on_each_pair's_order": {"agree": 0, "disagree": 0, "too_close_to_tell": 1}, "mean_difference": 0.095, "mean_absolute_difference_as_percent_of_the_mean_size": 10.4, "mean_absolute_difference_in_changes_between_members_as_percent_of_their_mean_size": 33.3}, "RPBE against r²SCAN+rVV10": {"on_each_member's_sign": {"agree": 2, "disagree": 0}, "on_each_pair's_order": {"agree": 0, "disagree": 0, "too_close_to_tell": 1}, "mean_difference": 0.34, "mean_absolute_difference_as_percent_of_the_mean_size": 37.2, "mean_absolute_difference_in_changes_between_members_as_percent_of_their_mean_size": 0.0}}}, {"quantity": "the adsorption energy, in eV", "methods_and_checks": ["Plane-wave PAW DFT on slabs in the DFT code, with no zero-point terms. A learned potential proposed the structures, r²SCAN+rVV10 converged them, and any other method is a single point on those. This sort of step hasn't been checked against measurements. Where 17 of our saddles' energies from the gas were set against experiments, mostly for small molecules on silicon and metals, r²SCAN+rVV10 was off by 0.38 eV on average (70% of their mean size), and too low in 16. On the same structures the error was 0.30 eV (55%) in rev-vdW-DF2, 0.28 eV (51%) in RPBE. RPBE has no dispersion term, so can put a state that dispersion binds, as it does a large adsorbed molecule, far too high. The methods' agreement is therefore also counted without it."], "members": [{"member": "GaN, at a surface Ga atom", "r²SCAN+rVV10": -0.16, "HSE06-D3(BJ)": -0.18, "rev-vdW-DF2": -0.11, "RPBE": 0.06, "ωB97M-V": -0.18}, {"member": "InN, at a surface In atom", "r²SCAN+rVV10": -0.16, "HSE06-D3(BJ)": -0.19, "rev-vdW-DF2": -0.1, "RPBE": 0.05}], "agreement": {"margin": 0.03, "all methods but RPBE": {"on_each_member's_sign": {"agree": 2, "disagree": 0}, "on_each_pair's_order": {"agree": 0, "disagree": 0, "too_close_to_tell": 1}}, "all methods": {"on_each_member's_sign": {"agree": 0, "disagree": 2}, "on_each_pair's_order": {"agree": 0, "disagree": 0, "too_close_to_tell": 1}}, "HSE06-D3(BJ) against r²SCAN+rVV10": {"on_each_member's_sign": {"agree": 2, "disagree": 0}, "on_each_pair's_order": {"agree": 0, "disagree": 0, "too_close_to_tell": 1}, "mean_difference": -0.025, "mean_absolute_difference_as_percent_of_the_mean_size": 15.6, "mean_absolute_difference_in_changes_between_members_as_percent_of_their_mean_size": null}, "rev-vdW-DF2 against r²SCAN+rVV10": {"on_each_member's_sign": {"agree": 2, "disagree": 0}, "on_each_pair's_order": {"agree": 0, "disagree": 0, "too_close_to_tell": 1}, "mean_difference": 0.055, "mean_absolute_difference_as_percent_of_the_mean_size": 34.4, "mean_absolute_difference_in_changes_between_members_as_percent_of_their_mean_size": null}, "RPBE against r²SCAN+rVV10": {"on_each_member's_sign": {"agree": 0, "disagree": 2}, "on_each_pair's_order": {"agree": 0, "disagree": 0, "too_close_to_tell": 1}, "mean_difference": 0.215, "mean_absolute_difference_as_percent_of_the_mean_size": 134.4, "mean_absolute_difference_in_changes_between_members_as_percent_of_their_mean_size": null}}}, {"quantity": "the reaction energy, in eV", "methods_and_checks": ["Plane-wave PAW DFT on slabs in the DFT code, with no zero-point terms. A learned potential proposed the structures, r²SCAN+rVV10 converged them, and any other method is a single point on those. This sort of step hasn't been checked against measurements. Where 17 of our saddles' energies from the gas were set against experiments, mostly for small molecules on silicon and metals, r²SCAN+rVV10 was off by 0.38 eV on average (70% of their mean size), and too low in 16. On the same structures the error was 0.30 eV (55%) in rev-vdW-DF2, 0.28 eV (51%) in RPBE. RPBE has no dispersion term, so can put a state that dispersion binds, as it does a large adsorbed molecule, far too high. The methods' agreement is therefore also counted without it."], "members": [{"member": "GaN, at a surface Ga atom", "r²SCAN+rVV10": -0.28, "HSE06-D3(BJ)": -0.28, "rev-vdW-DF2": -0.25, "RPBE": -0.47, "ωB97M-V": -0.28}, {"member": "InN, at a surface In atom", "r²SCAN+rVV10": -0.38, "HSE06-D3(BJ)": -0.39, "rev-vdW-DF2": -0.34, "RPBE": -0.51}], "agreement": {"margin": 0.03, "all methods but RPBE": {"on_each_member's_sign": {"agree": 2, "disagree": 0}, "on_each_pair's_order": {"agree": 1, "disagree": 0}}, "all methods": {"on_each_member's_sign": {"agree": 2, "disagree": 0}, "on_each_pair's_order": {"agree": 1, "disagree": 0}}, "HSE06-D3(BJ) against r²SCAN+rVV10": {"on_each_member's_sign": {"agree": 2, "disagree": 0}, "on_each_pair's_order": {"agree": 1, "disagree": 0}, "mean_difference": -0.005, "mean_absolute_difference_as_percent_of_the_mean_size": 1.5, "mean_absolute_difference_in_changes_between_members_as_percent_of_their_mean_size": 10.0}, "rev-vdW-DF2 against r²SCAN+rVV10": {"on_each_member's_sign": {"agree": 2, "disagree": 0}, "on_each_pair's_order": {"agree": 1, "disagree": 0}, "mean_difference": 0.035, "mean_absolute_difference_as_percent_of_the_mean_size": 10.6, "mean_absolute_difference_in_changes_between_members_as_percent_of_their_mean_size": 10.0}, "RPBE against r²SCAN+rVV10": {"on_each_member's_sign": {"agree": 2, "disagree": 0}, "on_each_pair's_order": {"agree": 1, "disagree": 0}, "mean_difference": -0.16, "mean_absolute_difference_as_percent_of_the_mean_size": 48.5, "mean_absolute_difference_in_changes_between_members_as_percent_of_their_mean_size": 60.0}}}]}